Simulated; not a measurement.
{"formula": "Ca8Rh2Pd", "space_group": "Cm", "property": "orbital make-up of the electronic states", "method": {"name": "r²SCAN, with Löwdin's projections of the states", "program": "our DFT code", "known_error": "In our tests on 61 crystals, our DFT code and VASP agreed within 0.05 eV on a centre and 1 point on a share nine times in ten, but another choice of orbitals often changes a share by 10 to 60% of itself, and typically moves a centre by 0.1 eV, or by 0.3 for an early metal's d and 0.7 for a metal's p."}, "notes": ["Our DFT code projects the states on free atoms' orbitals, made orthogonal by Löwdin's method, and our own script averages over energy, so counts and shares are approximate.", "A shell's centre is the mean energy of the middle 80% of its filled states, over all its element's atoms, and its marks are the means around their 10% and 90% points. Its count includes its share of the bonds, so a formally empty shell has one too.", "Energies are from the Fermi level, and states are counted down to −12 eV. A shell may have gaps between its marks, so its centre is a mean and needn't be a level. Weight in a distant band can pull a mark far out, and the centre too.", "Densities of states are of both spins, and are converged to about 5%, except beside narrow peaks and in dips. Those at the Fermi level are averaged over about 0.1 eV, so beside a steep edge they take in its tail.", "The rest of the states lies in shells that aren't named, such as most elements' outer s, or in no orbital, as between the atoms. Most metals' empty p shells aren't projected on, so their neighbours' counts and shares take in part of that weight.", "The empty d shell of Ca is projected on for the shares, and not for the counts.", "The d shell of Ca is wide enough to take in part of the neighbours' states, so its weight at the Fermi level can be too high."], "values": {"filled_shells": {"Rh 4d": {"electrons_per_atom": 9.1, "centre_eV": -1.8, "lower_mark_eV": -2.1, "upper_mark_eV": -1.5}, "Pd 4d": {"electrons_per_atom": 9.7, "centre_eV": -2.86, "lower_mark_eV": -3.0, "upper_mark_eV": -2.5}}, "states_at_the_fermi_level_per_eV_per_atom": 0.61, "mean_states_per_eV_per_atom_in_ranges_from_the_fermi_level": {"−1.5 to 0 eV": 0.48, "−0.3 to 0 eV": 0.52, "0 to 0.3 eV": 0.52, "0 to 1.5 eV": 0.77}, "shares_at_the_fermi_level_percent": {"Ca 3d": 54, "Rh 4d": 7, "Pd 4d": 1, "the rest": 38}, "states_at_the_fermi_level_per_eV_per_atom_of_its_element": {"Ca 3d": 0.45, "Rh 4d": 0.22, "Pd 4d": 0.089}}, "structure": {"cell": {"a": 8.685, "b": 12.851, "c": 6.15, "beta": 108.04}, "sites": [["Ca", "2a", 0, 0, 0], ["Ca", "2a", 0.2708, 0, 0.5982], ["Ca", "4b", 0.128, 0.2833, 0.7887], ["Ca", "4b", 0.339, 0.3654, 0.3784], ["Ca", "4b", 0.4281, 0.1359, 0.1856], ["Rh", "4b", 0.1396, 0.1858, 0.3032], ["Pd", "2a", 0.6285, 0, 0.977]], "relaxed_in": "r²SCAN", "starting_structure": "a calculated one from the Alexandria database"}, "ground_state": {"method": "r²SCAN", "program": "our DFT code", "energy_above_hull_meV_per_atom": 71, "magnetic_order": "none"}, "notes_on_the_results": {"notes": ["Within 1.5 eV of the Fermi level the density of states, per eV and atom and averaged over about 0.1 eV, is highest (1.14) at the upper end of that range. Within 1.5 eV of the Fermi level it is lowest (0.37) at −1.30 eV."]}, "run_times": {"this_property": ["Our DFT code, r²SCAN single point with density of states, 2 runs (11 atoms, 150 k-points, 1,100-point k-mesh for the density of states): 80 s to 2.1 min each on 16 vCPUs (AMD EPYC).", "Of these, the runs added for the analysis of the shells (methods run: r²SCAN) used 33 vCPU-minutes.", "Of these, the runs added for the analysis of the Fermi level (methods run: r²SCAN) used 21 vCPU-minutes.", "A calculation may also rest on runs that weren't added for it."]}}